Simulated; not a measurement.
{"formula": "KSbO2", "space_group": "C2/c", "property": "electric field gradients and quadrupole couplings", "method": {"name": "r²SCAN", "program": "dft", "known_error": "In our tests on 74 crystals, 83 quadrupole couplings of various elements lay typically 10% from the measured ones, and within 25% four times in five, though small ones can be far off."}, "notes": ["The gradients are for atoms at rest. Vzz is the tensor's principal value of largest size. A coupling is the size of eQVzz/h, for the isotope's tabulated quadrupole moment Q (Stone, IAEA, INDC(NDS)-0833, 2021).", "Spin–orbit coupling is left out, which can move the gradients at and beside Sb. In our tests it moved some heavy elements' by next to nothing, and Bi's in Bi₂Se₃ by over half.", "The remaining notes are on the crystal's structure and ground state.", "The gap in r²SCAN is typically 20 to 30% too narrow, by our tests."], "caution": "The crystal's structure or ground state is in some doubt; see the notes after the results.", "structure": {"cell": {"a": 7.879, "b": 8.325, "c": 5.598, "beta": 124.81}, "sites": [["K", "4e", 0, 0.1345, 0.25], ["Sb", "4e", 0, 0.5978, 0.25], ["O", "8f", 0.1811, 0.4488, 0.219]], "relaxed_in": "r²SCAN", "starting_structure": "a calculated one from the Materials Project"}, "values": {"sites": {"K": {"Vzz_1e21_V_per_m2": -2.98, "asymmetry": 0.18, "isotope": "39K", "quadrupole_coupling_size_MHz": 4.34, "highest_NQR_line_MHz": 2.18}, "Sb": {"Vzz_1e21_V_per_m2": -38.6, "asymmetry": 0.58, "Vzz_axis": "along b", "isotope": "121Sb", "quadrupole_coupling_size_MHz": 507, "highest_NQR_line_MHz": 144}, "O": {"Vzz_1e21_V_per_m2": 7.81, "asymmetry": 0.37, "isotope": "17O", "quadrupole_coupling_size_MHz": 4.83, "highest_NQR_line_MHz": 1.41}}}, "ground_state": {"method": "r²SCAN", "program": "dft", "energy_above_hull_meV_per_atom": 0, "magnetic_order": "none"}, "notes_on_the_results": {"notes": ["By Löwdin's projections, Sb's p orbital along the axis of Vzz holds 0.96 electrons, and the two across it 0.56 each on average. These counts move charge from anions to cations, so they compare only between sites with like neighbours, and to about 0.03 electron. In our tests such counts followed large changes of a gradient, but not always those of about 10%.", "The remaining notes are on the crystal's structure and ground state.", "Learned potentials relaxed some other structures of this formula and put them higher, and DFT didn't calculate them, so one may still be lower."]}, "run_times": {"this_property": ["r²SCAN single point with electric field gradients (8 atoms, 252 k-points): 11 s on 4 vCPUs (AMD EPYC).", "r²SCAN single point (8 atoms, 252 k-points): 13 s on 4 vCPUs (AMD EPYC).", "Together these used 96 vCPU-seconds."]}}